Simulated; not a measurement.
{"formula": "WMoMn2P4", "space_group": "P-6m2", "property": "orbital make-up of the electronic states", "method": {"name": "r²SCAN, with Löwdin's projections of the states", "program": "our DFT code", "known_error": "In our tests on 61 crystals, our DFT code and VASP agreed within 0.05 eV on a centre and 1 point on a share nine times in ten, but another choice of orbitals often changes a share by 10 to 60% of itself, and typically moves a centre by 0.1 eV, or by 0.3 for an early metal's d and 0.7 for a metal's p."}, "notes": ["Our DFT code projects the states on free atoms' orbitals, made orthogonal by Löwdin's method, and our own script averages over energy, so counts and shares are approximate.", "A shell's centre is the mean energy of the middle 80% of its filled states, over all its element's atoms, and its marks are the means around their 10% and 90% points. Its count includes its share of the bonds, so a formally empty shell has one too.", "Energies are from the Fermi level, and states are counted down to −12 eV, or −17 for W 5d, Mo 4d and P 3p. A shell may have gaps between its marks, so its centre is a mean and needn't be a level. Weight in a distant band can pull a mark far out, and the centre too.", "Densities of states are of both spins, and are converged to about 5%, except beside narrow peaks and in dips. Those at the Fermi level are averaged over about 0.1 eV, so beside a steep edge they take in its tail.", "The rest of the states lies in shells that aren't named, such as most elements' outer s, or in no orbital, as between the atoms. Most metals' empty p shells aren't projected on, so their neighbours' counts and shares take in part of that weight.", "These states are calculated without spin–orbit coupling, which would split W 5d.", "The remaining notes are on the crystal's structure and ground state.", "r²SCAN can give a metal moments that are too large, or that the real one lacks, and can choose the wrong order."], "values": {"filled_shells": {"W 5d": {"electrons_per_atom": 5.2, "centre_eV": -3.62, "lower_mark_eV": -8.5, "upper_mark_eV": -0.9}, "Mo 4d": {"electrons_per_atom": 5.4, "centre_eV": -3.33, "lower_mark_eV": -7.9, "upper_mark_eV": -0.8}, "Mn 3d": {"electrons_per_atom": 5.8, "centre_eV": -2.8, "lower_mark_eV": -5.4, "upper_mark_eV": -0.6}, "P 3p": {"electrons_per_atom": 3.6, "centre_eV": -4.69, "lower_mark_eV": -7.1, "upper_mark_eV": -2.0}}, "states_at_the_fermi_level_per_eV_per_atom": 0.43, "mean_states_per_eV_per_atom_in_ranges_from_the_fermi_level": {"−1.5 to 0 eV": 0.49, "−0.3 to 0 eV": 0.53, "0 to 0.3 eV": 0.32, "0 to 1.5 eV": 0.45}, "shares_at_the_fermi_level_percent": {"Mn 3d": 49, "Mo 4d": 15, "W 5d": 14, "P 3p": 12, "the rest": 10}, "states_at_the_fermi_level_per_eV_per_atom_of_its_element": {"W 5d": 0.48, "Mo 4d": 0.51, "Mn 3d": 0.85, "P 3p": 0.11}}, "structure": {"cell": {"a": 3.259, "c": 12.133}, "sites": [["W", "1a", 0, 0, 0], ["Mo", "1b", 0, 0, 0.5], ["Mn", "2g", 0, 0, 0.2507], ["P", "2h", "1/3", "2/3", 0.1304], ["P", "2i", "2/3", "1/3", 0.3697]], "relaxed_in": "r²SCAN", "starting_structure": "a calculated one from the Open Quantum Materials Database"}, "ground_state": {"method": "r²SCAN", "program": "our DFT code", "energy_above_hull_meV_per_atom": 1, "magnetic_order": "antiferromagnetic"}, "notes_on_the_results": {"notes": ["Within 1.5 eV of the Fermi level the density of states, per eV and atom and averaged over about 0.1 eV, is highest (0.71) at −1.35 eV. Within 1.5 eV of the Fermi level it is lowest (0.084) at −1.00 eV."]}, "run_times": {"this_property": ["Our DFT code, r²SCAN single point with density of states (8 atoms, 507 k-points, 3,174-point k-mesh for the density of states, spin-polarised): 37 s on 16 vCPUs (AMD EPYC)."]}}